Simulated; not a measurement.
{"formula": "YRuP", "space_group": "Pnma", "property": "Bader charges", "method": {"name": "r²SCAN, with Bader's analysis of the density", "program": "our DFT code", "known_error": "In our tests on over 100 crystals, our DFT code's and VASP's mean charges of an element differed by 0.01 e in the median, and by about 0.3 e at most, in perchlorates, where our DFT code's match a calculation with all the electrons."}, "notes": ["A Bader charge is not an oxidation state: in a salt it's usually smaller, and in an alloy it also counts how the atoms share the space.", "Our own script averages the atoms' charges, and gives any maximum of the density on a bond between two like atoms of a non-metal or metalloid to those atoms.", "Electrons between the atoms, as in an electride, count as an atom's unless the density has a maximum there."], "structure": {"cell": {"a": 6.684, "b": 4.082, "c": 7.503}, "sites": [["Y", "4c", 0.0113, 0.25, 0.1872], ["Ru", "4c", 0.1494, 0.25, 0.5615], ["P", "4c", 0.2922, 0.25, 0.8905]], "relaxed_in": "r²SCAN", "starting_structure": "a calculated one from the Alexandria database"}, "values": {"mean_charges_e": {"Y": 1.64, "Ru": -0.61, "P": -1.03}, "mean_basin_volumes_Å3": {"Y": 14.1, "Ru": 18.8, "P": 18.2}}, "ground_state": {"method": "r²SCAN", "program": "our DFT code", "energy_above_hull_meV_per_atom": 119, "magnetic_order": "none"}, "notes_on_the_results": {"notes": ["The remaining notes are on the crystal's structure and ground state.", "Another structure of this formula, one built by analogy with a form of ScRuP, in space group P-62m, lies 52 meV per atom below the crystal."]}, "run_times": {"this_property": ["Our DFT code, r²SCAN single point with Bader charges (12 atoms, 450 k-points): 15 s on 16 vCPUs (Intel Xeon)."]}}